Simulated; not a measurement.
{"formula": "Sc5SiTe5", "space_group": "C2/m", "property": "plasma frequency and Fermi velocity", "method": {"name": "r²SCAN+rVV10", "program": "The DFT code and BoltzTraP2 26.3.1", "known_error": "In our tests on 28 metals, its plasma frequencies missed the measured ones by 13% in the median and were mostly too high, most of all in the magnets Fe and FeSn, at 1.7 and 2.6 times the measured."}, "notes": ["BoltzTraP2 interpolated the bands from 1513 irreducible k-points. The sums over the Fermi surface are at 300 K, without spin–orbit coupling. The plasma frequency is Drude's, unscreened. All electrons are taken to have one mean free path λ, which isn't calculated. Correlations that make electrons heavier are left out."], "structure": {"cell": {"a": 12.921, "b": 5.779, "c": 8.133, "beta": 108.69}, "sites": [["Sc", "2a", 0, 0, 0], ["Sc", "4i", 0.3447, 0, 0.1579], ["Sc", "4i", 0.3459, 0, 0.686], ["Si", "2b", 0, 0.5, 0], ["Te", "2d", 0, 0.5, 0.5], ["Te", "4i", 0.1648, 0, 0.8267], ["Te", "4i", 0.1723, 0, 0.3351]], "relaxed_in": "r²SCAN+rVV10", "starting_structure": "a calculated one from the Alexandria database"}, "values": {"plasma_frequency_eV": 2.5, "rms_fermi_velocity_1e5_m_per_s": 4.81, "resistivity_times_mean_free_path_1e-16_ohm_m2": 38.7, "lowest_plasma_frequency_eV": 2.3, "highest_plasma_frequency_eV": 2.83, "resistivity_times_mean_free_path_along_best_axis_1e-16_ohm_m2": 31.7, "resistivity_times_mean_free_path_along_worst_axis_1e-16_ohm_m2": 44.6}, "ground_state": {"method": "r²SCAN+rVV10", "program": "dft", "energy_above_hull_meV_per_atom": 33, "magnetic_order": "none"}, "notes_on_the_results": {"notes": ["The plasma frequency is 2.83 eV along b, 2.34 at 2° from the normal to the ab plane and 2.30 at 2° from a, with a root mean square of 2.50. On their own k-mesh, these sums have 0.27 states per eV and atom at the Fermi level.", "The resistivity times λ is 31.7 × 10⁻¹⁶ Ω m² along b, 42.3 at 10° from [101] and 44.6 at 17° from [10−1], with a harmonic mean of 38.7."]}, "run_times": {"this_property": ["r²SCAN+rVV10 single point with band energies, 7 runs (11 atoms, 200 k-points): from 15 s (bands at 85 k-points) to 50 s (bands at 1,513 k-points) on 16 vCPUs (AMD EPYC), summing to 3.1 min.", "BoltzTraP2, band interpolation and Boltzmann transport, 4 runs (11 atoms, 6 bands): from 2 s (85 irreducible k-points) to 9 s (1,513 irreducible k-points) on 4 vCPUs, summing to 18 s.", "Together these used 51 vCPU-minutes."]}}